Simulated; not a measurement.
{"formula": "V2MoMn3", "space_group": "P4/mmm", "property": "optical response and colour of a metal", "method": {"name": "r²SCAN", "program": "dft", "known_error": "In our tests on 21 metals, its reflectance near 633 nm missed the measured one by 4 percentage points in the median, but by 19 to 28 in copper, TiN and AuAl₂, and in an earlier test by 38 in VN."}, "notes": ["The spectrum is that of independent particles, without local fields or spin–orbit coupling. The free electrons' damping isn't calculated, but taken as 0.1 eV. The transitions between bands are smeared by 0.1 eV, and their lifetimes, which would smooth peaks and dips, are left out.", "A reflectance is a flat surface's at normal incidence, and the colour is that of its mirror reflection in daylight. They and ε are means over polarisations. The film is free-standing and has that mean ε, and the sunlight is AM1.5G. The sphere is far smaller than the wavelength, and a value for a range is a mean over photon energy. The dip is the lowest clear local minimum from 390 to 750 nm, and its place is only rough.", "These are the figures of the magnetic order that is given, and can change much with that order. The plasma energy and colour can be far off if the moments are false.", "The lowest plasmon is taken as the first energy at which ε₁ rises through zero with an ε₂ under 2, or under 5 if that zero is sharp. The strongest peak of energy loss can lie far higher. Over 8 eV ε₁ often grazes zero, so the plasmon can be many eV wide, and another zero could have counted. Its energy hasn't been tested against measurement.", "The remaining notes are on the crystal's structure and ground state.", "r²SCAN can give a metal moments that are too large, or that the real one lacks, and can choose the wrong order.", "r²SCAN's large moments on V made several metals' volumes over 5% too large in our tests."], "structure": {"cell": {"a": 2.971, "c": 9.171}, "sites": [["V", "2g", 0, 0, 0.3364], ["Mo", "1a", 0, 0, 0], ["Mn", "1d", 0.5, 0.5, 0.5], ["Mn", "2h", 0.5, 0.5, 0.1751]], "relaxed_in": "r²SCAN", "starting_structure": "a calculated one from the Alexandria database"}, "values": {"unscreened_plasma_energy_of_free_electrons_eV": 4.65, "least_unscreened_plasma_energy_over_polarisations_eV": 4.24, "polarisation_of_plasmon_and_onset": "across c", "lowest_plasmon_eV": 11.48, "interband_onset_eV": null, "reflectance_percent": {"450 nm": 48, "550 nm": 48, "633 nm": 49, "650 nm": 50}, "permittivity_at_633_nm": {"ε1": 4.8, "ε2": 19}, "dip_in_reflectance": {"wavelength_nm": 520, "reflectance_percent": 48}, "interband_ε2": {"0.5 eV": 52, "0.75 eV": 38, "1 eV": 30, "1.25 eV": 28, "1.5 eV": 25, "2 eV": 18, "3 eV": 25, "5 eV": 12}, "colour_CIELAB": {"L*": 75, "a*": 1, "b*": 0, "C*": 1}, "sunlight_absorbed_by_an_opaque_piece_percent": 43, "daylight_through_a_10_nm_film_percent": 24, "width_of_hyperbolic_range_eV": 0.0, "absorption_of_a_small_sphere_in_water_um2_per_um3": {"400 to 700 nm": 9.9, "700 to 1350 nm": 5.3}, "mean_interband_ε2_from_800_to_2500_nm": 33}, "ground_state": {"method": "r²SCAN", "program": "dft", "energy_above_hull_meV_per_atom": 88, "magnetic_order": "ferrimagnetic"}, "notes_on_the_results": {"notes": ["The free electrons' plasma energy is 4.65 eV (4.8 across c and 4.2 along c). The plasmon is given for light polarised across c, where the crystal conducts best. That polarisation's ε₁ first rises through zero at 1.72 eV, but with an ε₂ of 20 that is too damped to count as a plasmon. The lowest zero that is sharp, or has little loss, is the plasmon at 11.48 eV.", "Up to 8 eV, the mean ε₂ of the transitions between bands has a local peak of 28 at 3.3 eV. For light polarised across c, the ε₂ of the transitions between bands is already over 1 at 0.3 eV, the lowest energy that is looked at, so no onset is given. A clear window, in which it stays under 1 just above the plasmon, is looked for only where the plasmon lies under 5 eV.", "The absorption of a small sphere of it in water has no strong, clear peak between 0.5 and 5 eV, but rises to 40 μm² per μm³ by 5 eV. The sphere's plasmon needs ε₁ near −3.5 and a small ε₂.", "From 1.06 eV to 1.72 eV, ε₁ is negative for one polarisation and positive for another. But to count as hyperbolic it has to be larger in size than ε₂ in both, and no such range is 0.05 eV wide. Within that stretch it comes nearest at 1.13 eV, where ε is −5.3 + 30i across c and 4.7 + 24i along c."]}, "run_times": {"this_property": ["r²SCAN single point with independent-particle optics (6 atoms, 1,152 k-points, 102 bands, k·p interpolation between the k-points, spin-polarised): 2.4 min on 4 vCPUs (Intel Xeon)."]}}